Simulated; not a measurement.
{"formula": "Sr2FeCrAsO3", "space_group": "P4/nmm", "property": "pair of antisites", "of": {"defect": "Cr and Fe on each other's sites", "charge": 0}, "method": {"name": "r²SCAN supercell, relaxed in a fixed cell", "program": "dft", "known_error": "It wasn't checked against measurement; in our tests larger cells changed it by up to 0.52 eV, and may change it by more where the two atoms aren't neighbours or leave their sites."}, "notes": ["Two nearby atoms of unlike elements, from among As, Cr, Fe and Sr, were exchanged in an antiferromagnetic supercell of 128 atoms that repeats every 11.2 Å, and all atoms were relaxed in the fixed cell.", "Only the neutral defect was calculated, though in a crystal with a gap a charged one may cost less.", "An element's sites are numbered in the order in which the structure lists them.", "The remaining notes are on the crystal's structure and ground state.", "In square sheets of Fe in tetrahedra, r²SCAN gives moments that are too large, and often a gap. Real crystals with such sheets are mostly metals, with smaller moments or, as in FeSe and LiFeAs, no magnetic order.", "r²SCAN can choose the wrong magnetic order, or give one to a crystal that really has none."], "caution": "The crystal's structure or ground state is in some doubt; see the notes after the results.", "values": {"energy_to_exchange_two_nearby_atoms_eV": 1.79}, "structure": {"origin_choice": 2, "cell": {"a": 3.931, "c": 15.805}, "sites": [["Sr", "2c", 0.25, 0.25, 0.1967], ["Sr", "2c", 0.25, 0.25, 0.415], ["Fe", "2a", 0.75, 0.25, 0], ["Cr", "2c", 0.25, 0.25, 0.6885], ["As", "2c", 0.25, 0.25, 0.9088], ["O", "2c", 0.25, 0.25, 0.5695], ["O", "4f", 0.75, 0.25, 0.2967]], "relaxed_in": "r²SCAN", "starting_structure": "a calculated one from the Materials Project"}, "ground_state": {"method": "r²SCAN", "program": "dft", "energy_above_hull_meV_per_atom": 0, "magnetic_order": "antiferromagnetic"}, "notes_on_the_results": {"notes": ["The cheapest pair is Cr–Fe (5.30 Å), whose exchange takes 1.79 eV.", "The mean distance to the atoms that were nearest to each site goes from 1.96 to 1.98 Å with Fe on Cr's site (5 O) and from 2.44 to 2.47 Å with Cr on Fe's site (4 As).", "The exchanged atoms' moments: Fe −3.6 μB, against −2.9 on its own site; Cr +2.9 μB, against −2.2 on its own site. Each is counted in a sphere whose size follows the atom's shortest bond, so part of a change can come from that. It has a net moment of 4.00 μB. The crystal's gap in r²SCAN is 0.33 eV, and the swap leaves 1.0 empty states in it, about 0.1 eV above the valence band.", "A learned potential (PET-OMat) gave DFT its first guesses, and found no other low minimum by pushing the atoms around this pair, leaving aside any in which it goes back. Also relaxed: another Cr–Fe (5.30 Å), 0.02 eV higher. Further pairs were relaxed only with that potential, which puts Cr–Sr1 (3.33 Å), Cr–Sr1 (3.31 Å), Cr–Sr2 (3.21 Å) and 9 more higher, though it can misrank them.", "The remaining notes are on the crystal's structure and ground state.", "In its magnetic order, a distortion strains the crystal by up to 0.5%, which is averaged out in the structure that is given."]}, "run_times": {"this_property": ["The learned potential PET-OMat, relaxations of a supercell with an antisite pair (128 atoms, 14 defect positions): 1.8 min on 16 vCPUs (AMD EPYC).", "r²SCAN relaxation in a fixed cell, 5 runs (128 atoms, 6 k-points, spin-polarised): from 3.4 min (4 steps) to 5.3 min (5 steps) on 16 vCPUs (AMD EPYC), summing to 22 min.", "r²SCAN single point, 10 runs (spin-polarised): from 16 s (32 atoms, 24 k-points) to 14 min (128 atoms, 24 k-points) on 16 vCPUs (AMD EPYC), summing to 47 min.", "Together these used 19 vCPU-hours.", "Its runs, timed or not, include those on the perfect crystal."]}}